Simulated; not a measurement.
{"formula": "Pu3Pd4", "space_group": "R-3", "property": "Bader charges", "method": {"name": "r²SCAN, with Bader's analysis of the density", "program": "our DFT code", "known_error": "In our tests on over 100 crystals, our DFT code's and VASP's mean charges of an element differed by 0.01 e in the median, and by about 0.3 e at most, in perchlorates, where our DFT code's match a calculation with all the electrons."}, "notes": ["Sites are numbered by element in the order of the structure's list, and are given only where an element's atoms differ by 0.05 e or more.", "A Bader charge is not an oxidation state: in a salt it's usually smaller, and in an alloy it also counts how the atoms share the space.", "Our own script averages the atoms' charges, and gives any maximum of the density on a bond between two like atoms of a non-metal or metalloid to those atoms.", "Electrons between the atoms, as in an electride, count as an atom's unless the density has a maximum there.", "The values leave out spin–orbit coupling.", "The remaining notes are on the crystal's structure and ground state.", "A partly filled 5f shell has several states in r²SCAN, and a calculation can end in one that is up to 0.1 eV per atom above the lowest, with another gap and another ranking of the magnetic orders. In our tests, r²SCAN's volumes for metals with moments on plutonium ran from 6% too small to 10% too large.", "The ground state's moments on plutonium are the spins alone, without the orbital moments that spin–orbit coupling brings. The real moments on plutonium, and their order, may be quite different, and in many such metals they vanish.", "DFT can miss strong correlation in the 5f bands of plutonium, so the real states at the Fermi level may be quite different.", "r²SCAN can give a metal moments that are too large, or that the real one lacks, and can choose the wrong order."], "caution": "The crystal's structure or ground state is in some doubt; see the notes after the results.", "values": {"mean_charges_e": {"Pu": 1.32, "Pd": -0.99}, "charges_of_unlike_sites_e": {"Pd1": -0.96, "Pd2": -0.92, "Pd3": -1.0}, "mean_basin_volumes_Å3": {"Pu": 20.8, "Pd": 22.0}}, "structure": {"cell": {"a": 13.501, "c": 5.729}, "sites": [["Pu", "18f", 0.0461, 0.2117, 0.241], ["Pd", "3a", 0, 0, 0], ["Pd", "3b", 0, 0, 0.5], ["Pd", "18f", 0.056, 0.2748, 0.7261]], "relaxed_in": "r²SCAN", "starting_structure": "a measured one from the Crystallography Open Database"}, "ground_state": {"method": "r²SCAN", "program": "our DFT code", "energy_above_hull_meV_per_atom": 4, "magnetic_order": "ferromagnetic", "kind_of_order_is_decided_in_this_method": false}, "notes_on_the_results": {"notes": ["The remaining notes are on the crystal's structure and ground state.", "The magnetic order is undecided, since the lowest states are too close to rank with confidence."]}, "run_times": {"this_property": ["Our DFT code, r²SCAN single point with Bader charges (14 atoms, 320 k-points, spin-polarised): 9.7 min on 32 vCPUs (AMD EPYC)."]}}